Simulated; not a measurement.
{"formula": "GdH3", "space_group": "P6_3/mmc", "property": "surface energy and work function", "of": {"face": "(0 0 0 1)", "termination": "H, with GdH at 1.05 Å beneath it as cut"}, "method": {"name": "r²SCAN on a slab", "program": "dft", "known_error": "In our r²SCAN tests on four faces of Fe and Ni, work functions were 0.25 to 1.0 eV too low, and Fe's mean surface energy matched measurement; other magnets' are untested."}, "notes": ["The slab was started in the crystal's magnetic order, and no other was tried at the face.", "The surface stress is rough: in our test on one face of a metal, it went from 0.8 to 1.9 N/m with the mesh and the thickness.", "The moments are sizes, for each element's outermost atoms, however deep those lie. Each is within a sphere whose radius is about 0.4 of its atom's shortest bond, so a change in that bond at the face changes the value by that alone.", "The cut breaks 16.7 Gd–H (2.30 Å) bonds per nm², for the two new faces together.", "The slab is bare and stoichiometric. A learned potential (PET-OMat, with Tb for Gd) chose its cut and starting positions, from which r²SCAN relaxed it. A reconstruction may have been missed, and no other thickness was tried.", "The remaining notes are on the crystal's structure and ground state.", "A real form can lie above another if it is made at high pressure or temperature. DFT can also misrank two forms, as r²SCAN puts rutile above anatase, and hcp Co above bcc.", "r²SCAN can choose the wrong magnetic order, or give one to a crystal that really has none."], "caution": "Some of these results are doubtful; see the notes after them.", "values": {"surface_energy_J_per_m2": 0.6, "work_function_eV": null, "tensile_surface_stress_averaged_over_directions_N_per_m": 1.3, "outer_atoms_move_out_from_slab_middle_A": {"H": 0.02}, "moment_within_spheres_of_topmost_atoms_μB": {"Gd": 6.82}, "their_moment_within_spheres_in_the_crystal_μB": {"Gd": 6.81}}, "structure": {"cell": {"a": 3.72, "c": 6.701}, "sites": [["Gd", "2c", "1/3", "2/3", 0.25], ["H", "2b", 0, 0, 0.25], ["H", "4f", "1/3", "2/3", 0.5931]], "relaxed_in": "r²SCAN", "starting_structure": "a calculated one from the Materials Project", "slab": {"atoms": 64, "thickness_A": 13.4, "surface_cell": {"a": 6.44, "b": 7.44, "gamma": 90.0}}}, "ground_state": {"method": "r²SCAN", "program": "dft", "energy_above_hull_meV_per_atom": 6, "magnetic_order": "antiferromagnetic", "kind_of_order_is_decided_in_this_method": false}, "notes_on_the_results": {"notes": ["The crystal has next to no gap, but the slab has one of 0.44 eV, and its Fermi level is taken at the middle of that. So its levels are unreliable, and aren't given as values.", "The remaining notes are on the crystal's structure and ground state.", "The crystal lies 6 meV per atom above another structure of this formula, a measured one (COD 1520968) in space group P-3c1.", "The magnetic order is undecided, since the lowest states are too close to rank with confidence.", "In r²SCAN, a gap as narrow as this crystal's is often half the real one, or less."]}, "run_times": {"this_property": ["The learned potential PET-OMat, first guess at the structure, which DFT may not use (32 atoms): 9 s on 4 vCPUs (Intel Xeon).", "The learned potential PET-OMat, screening and relaxations of candidate slabs, 5 runs: from 8 s (at most 96 atoms) to 7.0 min (at most 200 atoms, 4 faces) on 16 vCPUs, summing to 15 min.", "r²SCAN relaxation in a fixed cell, 3 runs (spin-polarised, cell with vacuum): from 36 s (64 atoms, 30 k-points, 5 steps) to 67 s (128 atoms, 15 k-points, 4 steps) on 16 vCPUs (AMD EPYC), summing to 2.6 min.", "r²SCAN single point, 6 runs (spin-polarised): from 38 s (32 atoms, 792 k-points) to 8.8 min (32 atoms, 736 k-points) on 16 vCPUs, summing to 18 min.", "r²SCAN single point with band energies, 3 runs (spin-polarised, cell with vacuum): from 92 s (64 atoms, 72 k-points, bands at 16 k-points) to 5.6 min (128 atoms, 32 k-points, bands at 14 k-points) on 16 vCPUs (AMD EPYC), summing to 9.2 min.", "Together these used 12 vCPU-hours.", "These runs were for 3 cuts of its faces together."]}}